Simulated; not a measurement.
{"formula": "SrHfZr2N4", "space_group": "R3m", "property": "plasma frequency and Fermi velocity", "method": {"name": "r²SCAN", "program": "The DFT code and BoltzTraP2 26.3.1", "known_error": "In our tests on 28 metals, its plasma frequencies missed the measured ones by 13% in the median and were mostly too high, most of all in the magnets Fe and FeSn, at 1.7 and 2.6 times the measured."}, "notes": ["BoltzTraP2 interpolated the bands from 4743 irreducible k-points. The sums over the Fermi surface are at 300 K, without spin–orbit coupling. The plasma frequency is Drude's, unscreened. All electrons are taken to have one mean free path λ, which isn't calculated. Correlations that make electrons heavier are left out."], "structure": {"cell": {"a": 3.283, "c": 33.651}, "sites": [["Sr", "3a", 0, 0, 0], ["Hf", "3a", 0, 0, 0.2456], ["Zr", "3a", 0, 0, 0.4997], ["Zr", "3a", 0, 0, 0.7541], ["N", "3a", 0, 0, 0.1274], ["N", "3a", 0, 0, 0.386], ["N", "3a", 0, 0, 0.6122], ["N", "3a", 0, 0, 0.8734]], "relaxed_in": "r²SCAN", "starting_structure": "a calculated one, made by putting other elements into a structure from the Materials Project or the Crystallography Open Database and relaxing it with the learned potential PET-OMat"}, "values": {"plasma_frequency_eV": 4.62, "rms_fermi_velocity_1e5_m_per_s": 6.93, "resistivity_times_mean_free_path_1e-16_ohm_m2": 16.9, "lowest_plasma_frequency_eV": 3.88, "highest_plasma_frequency_eV": 4.95, "resistivity_times_mean_free_path_along_best_axis_1e-16_ohm_m2": 14.2, "resistivity_times_mean_free_path_along_worst_axis_1e-16_ohm_m2": 26.7}, "ground_state": {"method": "r²SCAN", "program": "dft", "energy_above_hull_meV_per_atom": 19, "magnetic_order": "none"}, "notes_on_the_results": {"notes": ["The plasma frequency is 4.95 eV in the ab plane and 3.88 along c, with a root mean square of 4.62. On their own k-mesh, these sums have 0.22 states per eV and atom at the Fermi level.", "The resistivity times λ is 14.2 × 10⁻¹⁶ Ω m² in the ab plane and 26.7 along c, with a harmonic mean of 16.9."]}, "run_times": {"this_property": ["r²SCAN single point with band energies, 2 runs (8 atoms, 432 k-points): 21 s (bands at 88 k-points) and 21 s (bands at 198 k-points) on 4 vCPUs (AMD EPYC).", "r²SCAN single point with band energies, 8 runs (8 atoms, 432 k-points): from 13 s (bands at 320 k-points) to 37 s (bands at 2,372 k-points) on 16 vCPUs (AMD EPYC), summing to 2.9 min.", "BoltzTraP2, band interpolation and Boltzmann transport, 4 runs (8 atoms, 3 bands): from 8 s (88 irreducible k-points) to 19 s (1,456 irreducible k-points) on 4 vCPUs (AMD EPYC), summing to 45 s.", "BoltzTraP2, band interpolation and Boltzmann transport (8 atoms, 3 bands, 4,743 irreducible k-points): 1.9 min on 32 vCPUs (AMD EPYC).", "Together these used 1.9 vCPU-hours."]}}